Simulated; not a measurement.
{"formula": "C15H12N4O2", "space_group": "P-1", "property": "Bader charges", "method": {"name": "r²SCAN+rVV10, with Bader's analysis of the density", "program": "our DFT code", "known_error": "In our tests on over 100 crystals, our DFT code's and VASP's mean charges of an element differed by 0.01 e in the median, and by about 0.3 e at most, in perchlorates, where our DFT code's match a calculation with all the electrons."}, "notes": ["Sites are numbered by element in the order of the structure's list, and are given only where an element's atoms differ by 0.05 e or more.", "A Bader charge is not an oxidation state: in a salt it's usually smaller, and in an alloy it also counts how the atoms share the space.", "Our own script averages the atoms' charges, and gives any maximum of the density on a bond between two like atoms of a non-metal or metalloid to those atoms.", "The remaining notes are on the crystal's structure and ground state.", "In a crystal of molecules, the gap in r²SCAN+rVV10 was typically 35 to 45% narrower than by G₀W₀ in our tests."], "structure": {"cell": {"a": 6.923, "b": 9.415, "c": 9.834, "alpha": 82.93, "beta": 71.44, "gamma": 86.71}, "sites": [["C", "2i", 0.0146, 0.0277, 0.2856], ["C", "2i", 0.0308, 0.1262, 0.6962], ["C", "2i", 0.0188, 0.7774, 0.1978], ["C", "2i", 0.0597, 0.3567, 0.7327], ["C", "2i", 0.0618, 0.4931, 0.7744], ["C", "2i", 0.1556, 0.6023, 0.672], ["C", "2i", 0.2458, 0.4364, 0.4892], ["C", "2i", 0.2474, 0.5751, 0.5289], ["C", "2i", 0.356, 0.6611, 0.3991], ["C", "2i", 0.3812, 0.3115, 0.2614], ["C", "2i", 0.4085, 0.805, 0.3674], ["C", "2i", 0.4142, 0.5698, 0.2886], ["C", "2i", 0.4285, 0.2369, 0.8821], ["C", "2i", 0.4772, 0.3811, 0.8529], ["C", "2i", 0.4844, 0.145, 0.7736], ["H", "2i", 0.0079, 0.4907, 0.1137], ["H", "2i", 0.0336, 0.9303, 0.6102], ["H", "2i", 0.0614, 0.9139, 0.787], ["H", "2i", 0.1601, 0.7077, 0.7038], ["H", "2i", 0.1776, 0.0435, 0.2344], ["H", "2i", 0.2778, 0.3206, 0.1966], ["H", "2i", 0.3425, 0.1938, 0.9906], ["H", "2i", 0.3511, 0.2129, 0.3337], ["H", "2i", 0.3666, 0.8765, 0.4513], ["H", "2i", 0.4274, 0.4526, 0.9362], ["H", "2i", 0.4397, 0.0342, 0.8019], ["H", "2i", 0.4614, 0.6886, 0.8097], ["O", "2i", 0.137, 0.7108, 0.9719], ["O", "2i", 0.1944, 0.9273, 0.0048], ["N", "2i", 0.1341, 0.191, 0.5682], ["N", "2i", 0.1217, 0.8072, 0.0517], ["N", "2i", 0.1512, 0.3305, 0.5907], ["N", "2i", 0.3472, 0.4316, 0.3465]], "relaxed_in": "r²SCAN+rVV10", "starting_structure": "a measured one from the Crystallography Open Database"}, "values": {"mean_charges_e": {"C": 0.2, "H": 0.07, "O": -0.54, "N": -0.7}, "charges_of_unlike_sites_e": {"C1": 0.0, "C2": 0.61, "C3": 0.43, "C4": 0.38, "C5": 0.04, "C6": -0.01, "C7": 0.99, "C8": 0.02, "C9": -0.01, "C10": 0.31, "C11": -0.02, "C12": 0.35, "C13": -0.02, "C14": -0.01, "C15": -0.02, "H1": 0.11, "H2": 0.05, "H3": 0.07, "H4": 0.09, "H5": 0.06, "H6": 0.04, "H7": 0.06, "H8": 0.1, "H9": 0.05, "H10": 0.06, "H11": 0.08, "H12": 0.09, "N1": -0.73, "N2": 0.22, "N3": -0.96, "N4": -1.31}, "mean_basin_volumes_Å3": {"C": 9.5, "H": 6.5, "O": 16.3, "N": 10.8}}, "ground_state": {"method": "r²SCAN+rVV10", "program": "our DFT code", "energy_above_hull_meV_per_atom": 304, "magnetic_order": "none"}, "notes_on_the_results": {"notes": ["The remaining notes are on the crystal's structure and ground state.", "Its volume ends 7% smaller than in the measured structure from which it began. The calculation leaves out thermal and zero-point expansion."]}, "run_times": {"this_property": ["Our DFT code, r²SCAN+rVV10 single point with Bader charges (66 atoms, 80 k-points): 48 s on 16 vCPUs (Intel Xeon)."]}}